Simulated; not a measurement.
{"formula": "Y5Sb2", "space_group": "C2/c", "property": "relaxed structure and formation energy", "method": {"name": "r²SCAN+rVV10", "program": "dft", "known_error": "On compounds with a large volume per atom in our tests, it missed measured formation enthalpies by 0.06 eV per atom and volumes by 1.7% on average. Its competing phases and elements may have used any of our builds. Put on one zero, their energies agreed within 0.13 meV per atom in nine of ten, but about one magnetic run in fifty ended in another state."}, "notes": ["The values with spin–orbit coupling rest on a further run, with no atom moved and the spins started along c. All the others leave it out.", "The hull is built from a list of measured and predicted phases of these elements, in the same method. Most of those were relaxed by a learned potential and then loosely by DFT, which in a few left the potential's cell as it was.", "In our tests the cohesive energies of 22 transition metals missed by 0.4 eV per atom on average, and a compound carries its elements' errors in proportion.", "The states at the Fermi level are averaged over about 0.1 eV.", "A label such as Y1 counts that element's sites, in the structure's order.", "The formation energy is relative to hcp Y (ferromagnetic in r²SCAN+rVV10, unlike the real metal; the moments lower that metal by about 40 meV per Y atom) and rhombohedral Sb.", "Our list of phases has no other structure of this formula, so none was compared.", "r²SCAN+rVV10 can give a metal moments that are too large, or that the real one lacks, and can choose the wrong order."], "structure": {"cell": {"a": 16.052, "b": 6.388, "c": 8.153, "beta": 96.47}, "sites": [["Y", "4e", 0, 0.1491, 0.25], ["Y", "8f", 0.0952, 0.3734, 0.9308], ["Y", "8f", 0.2261, 0.0951, 0.3148], ["Sb", "8f", 0.1024, 0.173, 0.5837]], "relaxed_in": "r²SCAN+rVV10", "before_relaxation": {"source": "a calculated one from the Alexandria database", "space_group": "C2/c", "cell": {"a": 16.162, "b": 6.345, "c": 8.212, "beta": 96.52}, "sites": [["Y", "4e", 0, 0.1498, 0.25], ["Y", "8f", 0.0921, 0.3698, 0.9264], ["Y", "8f", 0.2294, 0.0788, 0.3232], ["Sb", "8f", 0.1033, 0.1714, 0.5817]]}}, "values": {"formation_energy_eV_per_atom": -0.782, "energy_above_hull_meV_per_atom": 69, "cohesive_energy_eV_per_atom": 4.68, "band_gap_eV": 0.0, "states_at_fermi_level_per_eV_per_atom": 0.51, "unenhanced_sommerfeld_coefficient_mJ_per_K2_per_mol_of_atoms": 1.21, "density_g_per_cm3": 5.5, "volume_Å3_per_atom": 29.67, "magnetic_order": "ferromagnetic", "kind_of_order_is_decided_in_this_method": true, "net_moment_μB_per_formula_unit": 2.55, "formation_energy_with_spin_orbit_eV_per_atom": -0.782, "band_gap_with_spin_orbit_eV": 0.0, "states_at_fermi_level_with_spin_orbit_per_eV_per_atom": 0.51, "dimensions_of_bonding": 3, "is_polar": false, "nearest_neighbours_Å": {"Y–Sb": 3.02}, "neighbours": {"Y1": "4 Sb (2 at 3.02 and 2 at 3.05 Å) and 6 Y (2 at 3.47, 2 at 3.62 and 2 at 3.65 Å)", "Y2": "4 Sb at 3.12 to 3.70 Å and 9 Y at 3.47 to 4.00 Å", "Y3": "3 Sb (1 at 3.10, 1 at 3.15 and 1 at 3.16 Å) and 8 Y at 3.48 to 3.99 Å", "Sb": "9 Y at 3.02 to 3.70 Å"}, "lowest_mixture_of_other_formulas": [{"formula": "Y5Sb3", "space_group": "P6_3/mcm", "share_of_atoms": 0.762, "formation_energy_eV_per_atom": -1.117, "structure_is_from": "the Materials Project"}, {"formula": "Y", "share_of_atoms": 0.238}], "energy_above_that_mixture_meV_per_atom": 69}, "notes_on_the_results": {"notes": ["DFT reaches this structure both by itself and after a learned potential has taken the relaxation's first steps. No distortion of lower symmetry was looked for, except any that an order of spins or orbitals brings, so the crystal may be unstable against one."]}, "run_times": {"relaxation_and_ground_state": ["The learned potential PET-MAD, first guess at the structure, which DFT may not use (14 atoms): 11 s on 4 vCPUs (AMD EPYC).", "r²SCAN+rVV10 single point, 24 runs: from 7 s (14 atoms, 120 k-points, light settings) to 3.2 min (28 atoms, 120 k-points, spin-polarised) on 16 vCPUs, summing to 22 min.", "r²SCAN+rVV10 relaxation, 3 runs (spin-polarised): from 15 s (14 atoms, 48 k-points, 4 steps) to 2.3 min (28 atoms, 48 k-points, 5 steps) on 16 vCPUs (AMD EPYC), summing to 3.3 min.", "r²SCAN+rVV10 single point with band energies (14 atoms, 240 k-points, bands at 164 k-points, spin-polarised): 73 s on 16 vCPUs (AMD EPYC).", "r²SCAN+rVV10 single point with density of states (14 atoms, 50 k-points, 400-point k-mesh for the density of states, spin-polarised): 27 s on 16 vCPUs (AMD EPYC).", "r²SCAN+rVV10+SOC single point with density of states (14 atoms, 50 k-points, 400-point k-mesh for the density of states): 2.2 min on 16 vCPUs (AMD EPYC).", "Together these used 7.7 vCPU-hours."]}}